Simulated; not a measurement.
{"formula": "Rb2AuBr5", "space_group": "I4mm", "property": "relaxed structure and formation energy", "method": {"name": "r²SCAN+rVV10", "program": "dft"}, "notes": ["The values with spin–orbit coupling rest on a further run, with no atom moved. All the others leave it out.", "The hull is built from a list of measured and predicted phases of these elements, in the same method. Most of those were relaxed by a learned potential and then loosely by DFT, which in a few left the potential's cell as it was.", "In our tests the cohesive energies of 22 transition metals missed by 0.4 eV per atom on average, and a compound carries its elements' errors in proportion.", "A label such as Br1 counts that element's sites, in the structure's order.", "The formation energy is relative to bcc Rb, fcc Au and solid Br₂.", "Our list of phases has no other structure of this formula, so none was compared."], "caution": "Some of these results are doubtful; see the notes after them.", "structure": {"cell": {"a": 7.78, "c": 9.056}, "sites": [["Rb", "4b", 0, 0.5, 0], ["Au", "2a", 0, 0, 0.2343], ["Br", "2a", 0, 0, 0.894], ["Br", "8c", 0.2255, 0.2255, 0.2539]], "relaxed_in": "r²SCAN+rVV10", "before_relaxation": {"source": "a calculated one from the Alexandria database", "space_group": "I4mm", "cell": {"a": 8.01, "c": 9.261}, "sites": [["Rb", "4b", 0, 0.5, 0], ["Au", "2a", 0, 0, 0.2379], ["Br", "2a", 0, 0, 0.857], ["Br", "8c", 0.2223, 0.2223, 0.2533]]}}, "values": {"formation_energy_eV_per_atom": -1.11, "energy_above_hull_meV_per_atom": 28, "cohesive_energy_eV_per_atom": 2.72, "band_gap_eV": 1.06, "gap_is_direct": false, "least_direct_gap_eV": 1.08, "density_g_per_cm3": 4.65, "volume_Å3_per_atom": 34.26, "magnetic_order": "none", "formation_energy_with_spin_orbit_eV_per_atom": -1.109, "band_gap_with_spin_orbit_eV": 1.04, "least_direct_gap_with_spin_orbit_eV": 1.09, "dimensions_of_bonding": 3, "is_polar": true, "nearest_neighbours_Å": {"Au–Br": 2.49, "Rb–Br": 3.55}, "neighbours": {"Rb": "10 Br (4 at 3.55, 4 at 3.60 and 2 at 4.01 Å)", "Au": "5 Br (4 at 2.49 and 1 at 3.08 Å) [AuBr₄ square]", "Br1": "1 Au at 3.08 Å and 4 Rb at 4.01 Å", "Br2": "1 Au at 2.49 Å and 4 Rb (2 at 3.55 and 2 at 3.60 Å)"}, "lowest_mixture_of_other_formulas": [{"formula": "RbAuBr4", "space_group": "P2_1/c", "share_of_atoms": 0.75, "formation_energy_eV_per_atom": -0.855, "structure_is_from": "the Materials Project"}, {"formula": "RbBr", "space_group": "Pm-3m", "share_of_atoms": 0.25, "formation_energy_eV_per_atom": -1.985, "structure_is_from": "the Materials Project"}], "energy_above_that_mixture_meV_per_atom": 28}, "notes_on_the_results": {"notes": ["DFT reaches this structure both by itself and after a learned potential has taken the relaxation's first steps. No distortion of lower symmetry was looked for, except any that an order of spins or orbitals brings, so the crystal may be unstable against one.", "The RbBr in the mixture lies 3 meV per atom below its usual form, which is in space group Fm-3m (COD 9009737).", "The relaxed crystal is itself among the listed phases, one from Alexandria.", "No moments survive from a start with parallel spins.", "The band gap is indirect, from the zone-boundary point k = (0.5, 0.5, 0) to the zone-boundary point k = (0.5, 0.5, 0.5). The least direct gap lies at the zone-boundary point k = (0.5, 0.5, 0). Here k is in the reciprocal axes of the conventional cell.", "In our tests on compounds of Rh, Ir, Pd, Pt or Au with oxygen or a halogen, so narrow a gap in r²SCAN+rVV10 was typically 45 to 65% narrower than HSE06's, which may itself be too wide."], "on_the_method": {"known_error": "On compounds with a large volume per atom in our tests, it missed measured formation enthalpies by 0.06 eV per atom and volumes by 1.7% on average. Its competing phases and elements may have used any of our builds. Put on one zero, their energies agreed within 0.13 meV per atom in nine of ten, but about one magnetic run in fifty ended in another state."}}, "run_times": {"relaxation_and_ground_state": ["The learned potential PET-MAD, first guess at the structure, which DFT may not use (8 atoms): 16 s on 4 vCPUs (AMD EPYC).", "r²SCAN+rVV10 single point, 3 runs (8 atoms): from 8 s to 25 s (both of those: 32 k-points, spin-polarised) on 4 vCPUs, summing to 47 s.", "r²SCAN+rVV10 relaxation, 2 runs (8 atoms, 32 k-points): 10 s (6 steps) and 12 s (7 steps) on 4 vCPUs (AMD EPYC).", "r²SCAN+rVV10 relaxation (8 atoms, 128 k-points, 7 steps): 8 s on 16 vCPUs (AMD EPYC).", "r²SCAN+rVV10 single point with band energies, 2 runs (8 atoms, 32 k-points): 7 s (bands at 27 k-points) and 28 s (bands at 37 k-points) on 4 vCPUs.", "r²SCAN+rVV10+SOC single point with band energies (8 atoms, 3×3×3 k-mesh, bands at 8 k-points): 6 s on 16 vCPUs (AMD EPYC).", "Together these used 12 vCPU-minutes."]}}